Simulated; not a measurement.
{"material": "amorphous SiO₂/largely crystalline HfO₂ with an oxide layer of 75% Gd and 25% Li", "family": "dipole layers between amorphous silica and largely crystalline hafnia", "design": {"dopant": "Gd", "codopant": "Li", "share": 25}, "added_cations_1e14_per_cm2": {"Gd": 5.44, "Li": 1.81}, "method": "Learned potentials made this structure. NEP89 quenched the two films, and PET-MAD relaxed them, and then, with every mass set to 25 u, melted the middle of the stack at 5000 K, held it at 3200 K for 4.5 ps, cooled it to 1400 K in 9 ps and then to 100 K, and relaxed it. r²SCAN in VASP at 420 eV (PAW, Γ point, dipole correction) then relaxed it for up to 12 steps, towards 0.12 eV/Å. Atoms tagged 0 stayed where the potentials put them, and those tagged 2 moved as one body. A threshold shift is the vacuum step of a blank, which is the same stack with a layer of HfO₂, less this stack's. The learned potential is poor for open 4f shells, so it melted Y in place of Gd, and only the DFT relaxation tells the two apart. There Gd is trivalent, with its 4f electrons held in the core, so their levels are left out of the gap. Our DFT code has no PAW file of Eu, Gd or Yb with 4f in the core, so VASP calculated these cells. The undoped ones are our DFT code's.", "check_against_measurements": "This method missed its check: for six elements, differences between mean shifts were 0.32 V off, where 0.25 was allowed and predicting no change gives 0.44. That supports a large change's direction, and not its size. The other quantities are unchecked. Measured with Gd alone, in other stacks: about −0.35 V from a cap of unknown dose, though +0.11 V without the gate's silicon overlayer (Caraveo-Frescas et al., Applied Physics Letters, 2012). No measured shift was compared for Li.", "limits": "There is no silicon channel, gate metal or fixed charge, and the layer was put at the interface by hand. The potentials have no explicit long-range electrostatics. PET-MAD's energies favour large dipoles more than r²SCAN's do, so it probably exaggerates differences between layers. The slab's free faces can set its gap. The melt's height is fixed by an assumed volume for each oxide, which the added thickness mostly repeats.", "note": "This is one small glass. Its step scatters from glass to glass by 0.6 to 1.2 V, depending on the layer, so only the mean of many is a prediction. A state's shares are of its weight inside VASP's PAW spheres, and another division would give other shares.", "zero_of_the_shifts": "The blank only adds HfO₂ to HfO₂, which should shift nothing, yet its vacuum step lies 0.26 ± 0.05 V from that of the stack with no layer, for an unknown cause. So the zero of these shifts is unsure by about that much, and those from the blank were mostly more negative than the measured ones.", "threshold_shift_of_all_cells_V": {"mean": -0.629, "standard_error": 0.085, "cells": 126, "mean_from_the_stack_with_no_layer": -0.366}, "r2SCAN": {"vacuum_step_hafnia_less_silica_eV": -1.194, "slab_gap_eV": 4.121, "highest_filled_state_shares": {"O": 0.91, "Si": 0.0, "Hf": 0.0, "Li": 0.0, "Gd": 0.08}, "lowest_empty_state_shares": {"O": 0.24, "Si": 0.01, "Hf": 0.49, "Li": 0.01, "Gd": 0.25}, "threshold_shift_V": -0.429, "largest_force_left_eV_per_angstrom": 0.143, "dopants": {"Gd": {"effective_coordination_number": 4.94, "oxygen_bond_angstrom": 2.272, "share_of_its_oxygens_on_Si": 0.61, "share_of_its_oxygens_on_Hf": 0.43}, "Li": {"effective_coordination_number": 3.09, "oxygen_bond_angstrom": 1.971, "share_of_its_oxygens_on_Si": 0.14, "share_of_its_oxygens_on_Hf": 0.86}}, "Si_O_Si_bridges": 41, "oxygens_on_one_Si": 14, "O_O_bonds": 0}, "structure_from_the_learned_potentials": {"cell_angstrom": [10.5, 10.5, 29.0], "elements": "O Si O Si O O O Si Si Si Si O O O O O O O Si O O O O O O O O Si Si O O O Si Si Si Si O O O O O Si O Si Si O O Si O O O Si Si Si O O Si O O O O O O O O O O Si Si O O Si O O O O Hf O Hf O Hf O O O O O O O Hf O O O O Hf O Hf Hf Hf Hf Hf O O O O O O O O Hf Hf O O O O O O O O Hf Hf O O Hf O Hf O O Hf O Hf O Hf O O Hf O Hf O Hf Hf O Hf O O O O Li O O Gd O O O O Gd Gd Gd Gd Li O O Gd", "tags": "111000110111011110001100110111010010110011110001111000000001000001000001122112111111121221121221221122221211112111222112122222222112112122121122111111111111111111", "positions_angstrom": [[9.943, 4.602, 14.228], [7.003, 7.36, 12.349], [7.353, 4.973, 9.93], [8.991, 2.382, 6.513], [5.299, 9.043, 7.412], [9.316, 6.219, 5.427], [5.976, 6.783, 11.242], [8.596, 3.772, 13.827], [4.609, 7.704, 7.995], [1.896, 2.993, 11.09], [7.089, 3.8, 11.052], [0.459, 2.242, 11.121], [9.418, 9.768, 7.774], [5.225, 9.833, 15.874], [8.538, 7.076, 11.873], [3.366, 6.849, 11.794], [4.196, 5.312, 9.748], [3.86, 3.095, 8.3], [1.38, 1.75, 6.872], [6.755, 5.609, 5.419], [2.331, 3.654, 12.503], [4.436, 7.848, 9.576], [10.026, 8.776, 5.426], [5.055, 3.831, 6.16], [5.676, 3.777, 11.762], [7.224, 2.331, 10.324], [8.08, 2.36, 7.866], [4.486, 6.632, 10.671], [9.913, 7.035, 11.043], [0.62, 6.877, 12.106], [10.437, 7.407, 7.624], [8.249, 3.879, 12.246], [5.292, 5.45, 6.093], [2.692, 6.386, 6.444], [2.591, 0.807, 9.566], [8.342, 5.941, 9.052], [5.888, 6.32, 16.043], [9.753, 5.85, 9.924], [0.071, 2.704, 6.785], [8.96, 0.892, 5.808], [1.945, 4.068, 9.878], [4.691, 0.1, 14.493], [8.711, 2.191, 14.297], [10.448, 0.685, 10.873], [9.948, 10.167, 6.276], [8.339, 5.241, 7.612], [8.464, 3.611, 5.594], [7.789, 1.385, 9.15], [9.168, 0.759, 9.816], [5.907, 0.871, 13.682], [6.913, 8.906, 12.672], [4.161, 2.634, 6.778], [5.199, 0.071, 7.927], [8.218, 5.172, 5.993], [0.951, 0.298, 6.273], [2.693, 2.35, 6.106], [10.4, 7.28, 5.994], [2.547, 5.174, 7.537], [3.906, 0.121, 8.905], [10.228, 8.397, 10.124], [8.208, 7.57, 8.893], [5.4, 6.366, 7.46], [3.919, 6.022, 5.409], [6.625, 0.3, 8.634], [1.715, 1.569, 8.435], [3.054, 1.848, 10.759], [4.995, 1.237, 6.801], [9.597, 8.398, 8.624], [3.162, 4.442, 8.865], [3.12, 7.67, 7.338], [1.366, 6.71, 5.592], [6.144, 5.375, 14.719], [6.675, 6.473, 13.659], [1.739, 9.824, 23.586], [1.74, 6.326, 23.591], [10.445, 8.075, 17.899], [3.852, 4.622, 19.466], [1.737, 2.823, 23.587], [1.295, 2.98, 18.071], [0.026, 6.378, 19.937], [6.452, 2.916, 18.352], [5.29, 6.354, 19.874], [3.956, 9.229, 13.864], [7.98, 6.334, 19.649], [3.583, 1.263, 14.549], [4.144, 4.576, 21.577], [5.177, 1.318, 17.998], [9.394, 4.581, 21.576], [2.89, 8.074, 23.162], [5.217, 9.808, 19.845], [7.723, 4.553, 17.843], [9.397, 8.073, 21.577], [2.727, 6.407, 19.713], [2.886, 1.074, 23.159], [6.665, 1.076, 21.773], [1.269, 9.778, 18.324], [0.304, 9.824, 22.057], [5.555, 6.325, 22.061], [3.927, 8.113, 19.481], [9.021, 8.095, 19.413], [9.39, 1.08, 21.574], [1.419, 4.576, 21.772], [9.43, 9.828, 23.525], [9.428, 2.828, 23.527], [5.212, 4.526, 18.005], [9.432, 6.325, 23.533], [5.097, 7.944, 17.855], [2.486, 8.109, 17.669], [3.814, 1.117, 19.452], [9.08, 4.615, 19.425], [6.669, 4.577, 21.771], [7.75, 7.972, 17.718], [0.03, 2.796, 19.675], [2.72, 9.79, 19.708], [4.14, 1.075, 21.577], [6.991, 6.325, 23.59], [4.181, 9.826, 23.535], [4.78, 4.594, 14.411], [9.228, 1.329, 16.121], [8.136, 1.076, 23.158], [2.223, 1.081, 17.97], [4.181, 6.323, 23.53], [8.14, 8.075, 23.161], [1.424, 8.075, 21.771], [2.886, 4.573, 23.161], [6.988, 2.827, 23.588], [6.671, 8.074, 21.773], [5.551, 2.827, 22.061], [6.99, 9.824, 23.587], [9.09, 1.036, 19.458], [7.984, 9.895, 19.486], [5.552, 9.824, 22.062], [7.779, 1.458, 17.497], [10.161, 0.477, 17.774], [0.301, 2.826, 22.058], [7.984, 2.793, 19.716], [8.138, 4.576, 23.16], [1.415, 1.075, 21.77], [1.261, 6.402, 18.33], [0.303, 6.326, 22.061], [5.27, 2.875, 19.996], [6.492, 6.303, 18.102], [4.146, 8.081, 21.58], [4.178, 2.825, 23.529], [9.958, 10.492, 12.219], [7.406, 4.314, 14.843], [9.057, 8.535, 16.419], [8.877, 10.072, 15.303], [2.409, 4.707, 17.844], [1.355, 5.372, 13.496], [2.283, 7.086, 14.498], [10.411, 4.878, 17.896], [0.168, 2.698, 16.416], [1.408, 10.435, 10.338], [2.316, 8.388, 12.731], [6.348, 9.874, 17.848], [8.014, 0.072, 13.311], [4.458, 2.819, 13.235], [9.711, 4.404, 16.209], [0.032, 9.81, 19.95], [2.778, 2.894, 19.624], [4.103, 7.845, 15.757]]}, "structure_after_r2SCAN": {"cell_angstrom": [10.5, 10.5, 29.0], "elements": "O Si O Si O O O Si Si Si Si O O O O O O O Si O O O O O O O O Si Si O O O Si Si Si Si O O O O O Si O Si Si O O Si O O O Si Si Si O O Si O O O O O O O O O O Si Si O O Si O O O O Hf O Hf O Hf O O O O O O O Hf O O O O Hf O Hf Hf Hf Hf Hf O O O O O O O O Hf Hf O O O O O O O O Hf Hf O O Hf O Hf O O Hf O Hf O Hf O O Hf O Hf O Hf Hf O Hf O O O O Li O O Gd O O O O Gd Gd Gd Gd Li O O Gd", "tags": "111000110111011110001100110111010010110011110001111000000001000001000001122112111111121221121221221122221211112111222112122222222112112122121122111111111111111111", "positions_angstrom": [[9.745, 4.932, 14.136], [6.887, 7.617, 12.192], [7.241, 5.023, 9.813], [8.991, 2.382, 6.513], [5.299, 9.043, 7.412], [9.316, 6.219, 5.427], [5.854, 6.777, 11.273], [8.429, 4.105, 13.673], [4.609, 7.704, 7.995], [1.806, 3.049, 11.043], [7.026, 3.872, 10.94], [0.402, 2.24, 11.07], [9.418, 9.768, 7.774], [5.003, 10.121, 15.622], [8.41, 7.198, 11.797], [3.201, 7.045, 11.737], [4.1, 5.361, 9.791], [3.86, 3.095, 8.3], [1.38, 1.75, 6.872], [6.755, 5.609, 5.419], [2.181, 3.8, 12.421], [4.429, 7.89, 9.562], [10.026, 8.776, 5.426], [5.055, 3.831, 6.16], [5.606, 3.808, 11.615], [7.278, 2.348, 10.341], [8.08, 2.36, 7.866], [4.361, 6.71, 10.686], [9.815, 7.072, 11.045], [0.484, 6.939, 12.124], [10.437, 7.407, 7.624], [8.178, 4.146, 12.083], [5.292, 5.45, 6.093], [2.692, 6.386, 6.444], [2.608, 0.836, 9.572], [8.342, 5.941, 9.052], [5.676, 6.645, 15.906], [9.705, 5.84, 9.971], [0.071, 2.704, 6.785], [8.96, 0.892, 5.808], [1.876, 4.056, 9.784], [4.448, 0.386, 14.269], [8.504, 2.522, 14.108], [10.453, 0.669, 10.866], [9.948, 10.167, 6.276], [8.339, 5.241, 7.612], [8.464, 3.611, 5.594], [7.787, 1.381, 9.147], [9.143, 0.713, 9.842], [5.678, 1.122, 13.454], [6.834, 9.2, 12.207], [4.161, 2.634, 6.778], [5.199, 0.071, 7.927], [8.218, 5.172, 5.993], [0.951, 0.298, 6.273], [2.693, 2.35, 6.106], [10.4, 7.28, 5.994], [2.547, 5.174, 7.537], [3.906, 0.121, 8.905], [10.231, 8.406, 10.118], [8.208, 7.57, 8.893], [5.4, 6.366, 7.46], [3.919, 6.022, 5.409], [6.625, 0.3, 8.634], [1.715, 1.569, 8.435], [3.001, 1.913, 10.759], [4.995, 1.237, 6.801], [9.597, 8.398, 8.624], [3.162, 4.442, 8.865], [3.12, 7.67, 7.338], [1.366, 6.71, 5.592], [5.955, 5.792, 14.541], [6.565, 7.017, 13.664], [1.442, 10.285, 23.302], [1.443, 6.787, 23.306], [10.207, 8.504, 17.642], [3.589, 5.07, 19.2], [1.44, 3.284, 23.302], [1.034, 3.446, 17.839], [-0.24, 6.844, 19.67], [6.194, 3.345, 18.102], [5.014, 6.79, 19.637], [3.69, 9.56, 13.599], [7.731, 6.76, 19.406], [3.383, 1.572, 14.455], [3.847, 5.037, 21.293], [4.908, 1.776, 17.723], [9.096, 5.043, 21.291], [2.592, 8.536, 22.878], [4.939, 10.265, 19.572], [7.499, 4.975, 17.584], [9.1, 8.535, 21.293], [2.466, 6.848, 19.45], [2.589, 1.535, 22.875], [6.368, 1.538, 21.489], [1.024, 10.214, 18.071], [0.006, 10.285, 21.773], [5.257, 6.787, 21.777], [3.657, 8.561, 19.218], [8.779, 8.528, 19.148], [9.093, 1.542, 21.29], [1.122, 5.037, 21.488], [9.133, 10.289, 23.241], [9.131, 3.289, 23.242], [4.978, 4.96, 17.787], [9.135, 6.787, 23.248], [4.865, 8.339, 17.641], [2.25, 8.546, 17.449], [3.544, 1.567, 19.174], [8.816, 5.04, 19.172], [6.372, 5.038, 21.487], [7.516, 8.377, 17.49], [-0.245, 3.232, 19.428], [2.465, 10.241, 19.442], [3.843, 1.536, 21.292], [6.694, 6.786, 23.305], [3.884, 10.288, 23.25], [4.558, 5.094, 14.142], [8.981, 1.669, 15.908], [7.838, 1.537, 22.874], [1.938, 1.534, 17.74], [3.884, 6.784, 23.246], [7.843, 8.536, 22.876], [1.127, 8.536, 21.486], [2.589, 5.034, 22.876], [6.69, 3.289, 23.303], [6.374, 8.535, 21.488], [5.253, 3.288, 21.776], [6.693, 10.285, 23.303], [8.829, 1.47, 19.192], [7.749, 10.328, 19.247], [5.255, 10.286, 21.777], [7.536, 1.885, 17.258], [9.892, 0.834, 17.516], [0.004, 3.287, 21.773], [7.711, 3.224, 19.459], [7.841, 5.037, 22.876], [1.118, 1.536, 21.486], [1.01, 6.849, 18.081], [0.006, 6.788, 21.777], [4.991, 3.311, 19.725], [6.25, 6.733, 17.906], [3.849, 8.542, 21.295], [3.88, 3.286, 23.245], [10.035, 10.458, 12.23], [7.155, 4.657, 14.586], [8.809, 8.879, 16.157], [8.556, 10.432, 15.071], [2.17, 5.159, 17.566], [1.309, 5.556, 13.558], [2.025, 7.442, 14.406], [10.183, 5.304, 17.685], [-0.128, 3.087, 16.248], [1.437, 10.434, 10.358], [2.006, 8.674, 12.504], [6.115, 10.299, 17.581], [7.822, 0.405, 13.017], [4.301, 3.121, 13.154], [9.295, 4.794, 16.105], [-0.217, 10.26, 19.686], [2.512, 3.353, 19.352], [3.87, 8.157, 15.531]]}, "run_times": ["melt and quench of 2 cells with the learned potential PET-MAD, 64 runs (162 atoms): 2,185 to 7,418 s each on 4 vCPUs (AMD EPYC, Intel Xeon).", "r²SCAN relaxation in VASP, 126 runs (162 atoms): 1,263 to 5,955 s each on 16 vCPUs (AMD EPYC, Intel Xeon).", "HSE06 single point in VASP, 4 runs (162 atoms): 1,555 to 2,656 s each on 16 vCPUs (AMD EPYC)."]}